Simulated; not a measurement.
{"formula": "AuNb(PO4)2", "space_group": "C2/m", "property": "band gap under pressure", "method": {"name": "r²SCAN, from cells of slightly less and more volume with the shape and atoms relaxed, at 0 K", "program": "dft", "known_error": "In our tests of r²SCAN on nine mostly stiff crystals without moments, the gap's dE/d ln V was on average 1.0 eV from the measured one and its dE/dP 7 meV per GPa, though a soft crystal's error per GPa can be many times that."}, "notes": ["The slopes leave out spin–orbit coupling, which can change them.", "The remaining notes are on the crystal's structure and ground state.", "In our tests on compounds of Rh, Ir, Pd, Pt or Au with oxygen or a halogen, the gap in r²SCAN was typically 30 to 50% narrower than HSE06's, which may itself be too wide.", "With spin–orbit coupling a gap in r²SCAN is usually too narrow, so it needn't be nearer the real one than the gap without."], "caution": "Some of these results are doubtful; see the notes after them.", "structure": {"cell": {"a": 8.915, "b": 5.263, "c": 8.488, "beta": 103.99}, "sites": [["Au", "2a", 0, 0, 0], ["Nb", "2c", 0, 0, 0.5], ["P", "4i", 0.2963, 0, 0.2965], ["O", "4i", 0.1764, 0, 0.4017], ["O", "4i", 0.2245, 0, 0.118], ["O", "8j", 0.0998, 0.2649, 0.6534]], "relaxed_in": "r²SCAN", "starting_structure": "a calculated one from the Alexandria database"}, "values": {"gap_slope_with_pressure_meV_per_GPa": 8.0, "gap_slope_with_log_volume_eV": -0.11, "least_direct_gap_slope_with_log_volume_eV": null, "hydrostatic_bulk_modulus_GPa": 13.6}, "ground_state": {"method": "r²SCAN", "program": "dft", "energy_above_hull_meV_per_atom": 30, "band_gap_eV": 1.71, "band_gap_with_spin_orbit_eV": 1.39, "magnetic_order": "none"}, "notes_on_the_results": {"notes": ["With 2% less and more volume (steps of 0.02 in ln V), and the shape and atoms relaxed, the pressure changes by +0.31 and −0.24 GPa, which is a bulk modulus of 13.6 GPa. Each 1% of volume changes a by 0.20%, b by 0.04% and c by 0.90%, and the angles too.", "The r²SCAN gap changes by 0 meV when squeezed and by −5 meV when stretched, so dE/d ln V is −0.11 eV and dE/dP is 8.0 meV per GPa. The two sides differ, so that slope is rough.", "The least direct gap changes by −8 meV when squeezed and by −13 meV when stretched. Those make no single slope. The squeezed side alone gives a dE/d ln V of 0.42 eV and the stretched side −0.66, and neither counts as a result.", "Its elastic constants didn't settle whether the structure is mechanically stable, and these results are for it with its symmetry kept.", "A slope of under 1 eV in the volume is within the method's error, so even its sign is unsure."]}, "run_times": {"this_property": ["r²SCAN relaxation in a fixed cell, 7 runs (12 atoms, 196 k-points): from 11 s (2 steps) to 21 s (6 steps) on 16 vCPUs (AMD EPYC), summing to 1.9 min.", "r²SCAN single point with band energies, 3 runs (12 atoms, 63 k-points, bands at 55 k-points): 12 to 13 s each on 4 vCPUs (AMD EPYC), summing to 38 s.", "Together these used 34 vCPU-minutes."]}}